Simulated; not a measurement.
{"formula": "Sr2MnIrO6", "space_group": "I4/m", "property": "magnetic ground state among collinear orders", "method": {"name": "r²SCAN+U (U = 1.7 eV on Mn)", "program": "dft", "known_error": "On oxides and halides with a U in our tests, it told rightly whether a magnet has a net moment or is an antiferromagnet in 158 of 184, missed measured ordered moments by 0.3 μB on average, and gave an order to 10 of 11 that really have none. Its competing phases and elements may have used any of our builds. Put on one zero, their energies agreed within 0.13 meV per atom in nine of ten, but about one magnetic run in fifty ended in another state."}, "notes": ["The moments are spins alone, and a site's is that within a sphere whose radius is about 0.4 of its atom's shortest bond. That holds only a third to three quarters of a 4d or 5d ion's spin.", "A label such as O1 counts that element's sites, in the structure's order.", "The values with spin–orbit coupling rest on a further run, with no atom moved and the spins started along c. All the others leave it out.", "The magnetic orders were compared without spin–orbit coupling, which is strong on Ir, and can change which is lowest."], "caution": "Some of these results are doubtful; see the notes after them.", "structure": {"cell": {"a": 5.408, "c": 8.318}, "sites": [["Sr", "4d", 0, 0.5, 0.25], ["Mn", "2a", 0, 0, 0], ["Ir", "2b", 0, 0, 0.5], ["O", "4e", 0, 0, 0.2664], ["O", "8h", 0.1954, 0.2981, 0]], "relaxed_in": "r²SCAN+U (U = 1.7 eV on Mn)", "starting_structure": "a calculated one from the Alexandria database"}, "values": {"magnetic_order": "antiferromagnetic", "kind_of_order_is_decided_in_this_method": false, "net_moment_μB_per_formula_unit": 0.0, "site_moments_μB": {"Mn": [3.35, -3.35], "Ir": [0.81, -0.81], "O1": [0.2, -0.2], "O2": [0.08, -0.08]}, "with_spin_orbit": {"sizes_of_spin_moments_μB": {"Mn": 3.35, "Ir": 0.72, "O": 0.11}}, "without_it_on_the_same_k_points": {"sizes_of_spin_moments_μB": {"Mn": 3.35, "Ir": 0.81, "O": {"from": 0.08, "to": 0.2}}}, "list_of_orders": [{"order": "the ground state's order (spins opposed in all of the Ir–Mn pairs at 3.83 Å and none at 4.15 Å)", "energy_meV_per_magnetic_atom": -57}, {"order": "Ir opposed to Mn (spins opposed in all of the Ir–Mn pairs at 3.83 Å and all at 4.15 Å)", "energy_meV_per_magnetic_atom": -50}, {"order": "spins opposed in half of the Ir–Mn pairs at 3.83 Å and none at 4.15 Å", "energy_meV_per_magnetic_atom": -20}, {"order": "spins opposed in half of the Ir–Mn pairs at 3.83 Å and half at 4.15 Å", "energy_meV_per_magnetic_atom": -9.2}, {"order": "parallel spins", "energy_meV_per_magnetic_atom": 0}]}, "ground_state": {"method": "r²SCAN+U", "program": "dft", "energy_above_hull_meV_per_atom": 19}, "notes_on_the_results": {"notes": ["By their coarse meshes of k-points, the list's energies can be several meV off.", "Spins are opposed in all of the Ir–Mn pairs at 3.82 Å and in none at 4.16 Å. The spins form alternating (100) layers, 2.7 Å apart. The pairs that O bridges at over 140° are Ir–O–Mn at 3.82 Å (157°), all opposed; and Ir–O–Mn at 4.16 Å (180°), all parallel.", "This is the lowest state found from 11 collinear starts. The list's distances and energies, per Mn or Ir atom, are from rougher runs with fewer k-points, on the structure relaxed from parallel spins. With the two compared states relaxed and with the full k-points, this state lies 58 meV per Mn or Ir atom below parallel spins. The list leaves out further states, from +15.6 up.", "The Mn and Ir ions lie on a symmetry axis and, by a rough count from the net moment, may have their d level partly filled. Uniform strains that split it led to no clearly lower state, but no run started from a Jahn–Teller distortion that alternates from ion to ion. So r²SCAN+U could have missed a gap that needs such a distortion, or an order of the orbitals or charges.", "The electrons with a U may settle in several states, and this is the lowest that a search found in this cell.", "The crystal comes out as a metal with its U, which suits insulators: a U favours moments, and an order of charges or orbitals that would open a gap can be missed."]}}